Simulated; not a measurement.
{"formula": "U2(C2O4)F6·2H2O", "space_group": "C2/c", "property": "magnetic ordering temperature, exchange couplings and magnons", "method": {"name": "r²SCAN+U (U = 1 eV on uranium) fit to collinear orders' energies, with a classical Monte Carlo", "program": "The DFT code and UppASD 6.0.2", "known_error": "Our tests had too few crystals with such spins to give its error."}, "notes": ["These values belong to the calculated collinear order, which may well not be the real one, and another order would have others.", "The couplings are from the energies of collinear orders, with the relaxed crystal held. 13 runs were made, in cells of up to 80 atoms. The k-meshes have 12 to 24 points.", "The Curie–Weiss temperature is much rougher than an ordering temperature, and can have the wrong sign where couplings compete.", "With the same couplings, quantum spins S would have mean-field and Curie–Weiss temperatures (S + 1)/S times as large as these classical ones.", "With a U the couplings and magnons may still be too strong. Classical spins order too low, which can hide that in the temperature.", "The remaining notes are on the crystal's structure and ground state.", "The ground state's moments on uranium are the spins alone, without the orbital moments that spin–orbit coupling brings. The real moments on uranium, and their order, may be quite different, or they may vanish.", "In our tests on UO₂, CeO₂ and CeF₃, the gap in r²SCAN+U was about 1 to 3 eV too narrow (against the measured gaps in Chen and Kaltsoyannis, J. Phys. Chem. C 126, 11426, 2022; Lukens et al., Chemical Science, 2023; and Itoh et al., Journal of Luminescence, 2009).", "With spin–orbit coupling a gap in r²SCAN+U is usually too narrow, so it needn't be nearer the real one than the gap without.", "r²SCAN+U can choose the wrong magnetic order, or give one to a crystal that really has none."], "caution": "The crystal's structure or ground state is in some doubt; see the notes after the results.", "values": {"neel_temperature_K": null}, "structure": {"cell": {"a": 17.409, "b": 6.053, "c": 8.625, "beta": 96.3}, "sites": [["U", "8f", 0.173, 0.1159, 0.1285], ["H", "8f", 0.0862, 0.4492, 0.6907], ["H", "8f", 0.1343, 0.4784, 0.3448], ["C", "8f", 0.0038, 0.114, 0.5401], ["O", "8f", 0.0522, 0.2419, 0.9826], ["O", "8f", 0.0666, 0.152, 0.6233], ["O", "8f", 0.1085, 0.4217, 0.2467], ["F", "8f", 0.1557, 0.0473, 0.39], ["F", "8f", 0.2023, 0.4079, 0.9805], ["F", "8f", 0.2327, 0.205, 0.7092]], "relaxed_in": "r²SCAN+U (U = 1 eV on uranium)", "starting_structure": "a measured one from the Crystallography Open Database"}, "ground_state": {"method": "r²SCAN+U", "program": "dft", "energy_above_hull_meV_per_atom": 4, "magnetic_order": "antiferromagnetic", "kind_of_order_is_decided_in_this_method": false}, "notes_on_the_results": {"notes": ["Because of the f moments of U, none of the figures below is given as a value.", "They are fitted to E = −Σ J e·e over pairs of unit vectors, so a positive J favours parallel spins. There are 7 couplings, out to 6.3 Å, which take in those of longer bonds. Of the couplings, 1 is too small to tell from none, and taken as none. The fit misses the energies by 0.00 meV per spin, where those energies span 0.55 meV per spin. The spins are U 2.0 μB, by the orders' net moments. Spin–orbit coupling is left out, and the functional describes the f moments of U badly, so what follows may be far from the truth.", "The chief couplings in meV, each with the first atom's number of such neighbours and how their spins lie: U–U −0.19 (1 at 4.00 Å, opposed), −0.02 (2 at 4.42 Å, opposed), +0.10 (2 at 4.53 Å, parallel), +0.01 (2 at 6.05 Å, parallel), −0.15 (1 at 6.34 Å, opposed), +0.01 (2 at 6.34 Å, parallel).", "All of one atom's couplings add up to: U +0.59 meV. In such a sum each counts as positive where it favours this order. In the model, parallel spins lie 0.37 meV per spin above this order, with the structure held.", "In the model this order is stable against every small turn, so no spiral, canting or other order lies lower.", "In a classical Monte Carlo (UppASD) it orders at 1.5 K, against 2.3 K in mean field. The Curie–Weiss temperature is −0.53 K for these classical spins.", "Magnons, by UppASD's linear spin-wave theory without anisotropy: their band is 0.80 meV wide, and long waves travel at 0.24 km/s in the fastest direction and 0.14 in the slowest.", "The remaining notes are on the crystal's structure and ground state.", "The magnetic order is undecided, since the lowest states are too close to rank with confidence.", "The gap depends on the order: in r²SCAN+U and on the same k-points, another state, with a net moment of 1.0 μB per formula unit, has a gap that is 0.14 eV narrower."]}, "run_times": {"this_property": ["r²SCAN+U single point, 13 runs (spin-polarised): from 30 s (40 atoms, 24 k-points) to 2.3 min (80 atoms, 12 k-points) on 16 vCPUs (AMD EPYC), summing to 19 min.", "UppASD, classical Heisenberg Monte Carlo temperature scan with the model's ground state and spin waves (4 spins and 20 couplings per cell, supercells of some thousands of spins): 25 s on 16 vCPUs (Intel Xeon).", "Together these used 5.1 vCPU-hours."]}}